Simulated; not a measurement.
{"step": "CCHCHCHC* → CCHCHCC* + H*", "face": "NiAl(110)", "about": "Part of a network of reactions for the thermal atomic layer deposition of NiAl on itself. The slab was cut from the crystal at rev-vdW-DF2's lattice (a = 2.881 Å), and is 6.2 Å thick, with its lowest 50% of atoms held and Al and Ni outermost. In rev-vdW-DF2 it had the lowest surface energy of 8 endings of 5 low-index faces that aren't polar, each in its smallest cell, at chemical potentials midway between those of the film's equilibria with its two neighbouring solids. In rev-vdW-DF2's tests of this slab with Cl, CO and an adatom, a finer k-mesh than the energies' moved an energy of adsorption by up to 0.02 eV (1.2%), a wider cell (where the site was the same) by 0.01 eV (1.1%), and more held layers by 0.04 eV (2.9%), where the percentages are of those energies' mean size.", "method": "Plane-wave PAW DFT in our DFT code. rev-vdW-DF2 made the structures and vibrations, from starts that learned potentials proposed, and r²SCAN+rVV10, optB88-vdW and RPBE are single points on those structures. optB88-vdW is close kin to rev-vdW-DF2, so their agreement shows little, and RPBE has no dispersion, so it binds large fragments too weakly. A star marks what is adsorbed. Each fragment is alone in its cell on a clean face, where a film that grows is crowded and rough. Energies are electronic, with no zero-point energy unless they say so. The slab is Al32Ni32, with its lowest 32 atoms held, in a cell of 0.94 nm² by 22.5 Å, with a dipole correction. Its k-mesh is 2×2 shifted for structures and 3×3 for energies, which are extrapolated from a Gaussian smearing of 0.2 eV. Each energy had a search for lower electronic states. rev-vdW-DF2's also tested for a magnet, and the other methods have spin only where it found one. Wavenumbers are with the slab held still, so by the reduced mass the stretch of a bond to one of its atoms is too low, by up to about half where that atom is much the lighter. Reactants and products are each at their lowest found, and apart, from runs that aren't among those timed here. Atoms count as bonded within 1.22 times the sum of their covalent radii plus 0.1 Å, and hollows of different stacking aren't told apart.", "search": "The learned potential PET-MAD began 18 scans and 40 guesses with the bonds half made, and refined the lowest, which it also tried at 24 other places. Another learned potential climbed from 32 copies of the lowest tops. DFT tried 3 of the lowest paths, and a lower one may exist. Moves between sites and conformers are taken to be faster than the step. One calculator jumped between all these structures, which is the likely cause of any warning on its trajectory's energy.", "known_errors": ["Against 15 barriers of small molecules on Ru, Rh, Ir and NiAl, derived from measurements (three are those of functionals that match molecular beams, one of them RPBE), the mean absolute error was 0.41 eV (46% of the mean size) in rev-vdW-DF2, 0.50 (55%) in r²SCAN+rVV10, 0.35 (39%) in optB88-vdW and 0.16 (18%) in RPBE. On average rev-vdW-DF2 put the 7 from the gas 0.56 eV (77%) too low, the 5 splittings on the surface 0.29 eV (31%) too low and the 3 recombinations 0.28 eV (22%) too high. In rev-vdW-DF2, 29 differences between them of over 0.2 eV (0.87 on average) were 58% off, and 86% had the right sign. So rev-vdW-DF2 missed our pass mark (0.2 eV and 25%, with differences under 50% off and 85% right in sign). RPBE met it. Trends between faces are barely tested. No measured case had a halogen, a precursor or a large ligand, or was on Mo or a silicide.", "A random 162 steps were searched again on PET-MAD alone, about three times as hard and from another seed. In rev-vdW-DF2 its top was over 0.1 eV lower (about 14% of a typical barrier) in 24, and that much higher in 11. Only 10 of the lower ones were converged saddles that lead to the products, and those were at most 0.5 eV lower.", "As a test of the program alone, VASP made r²SCAN+rVV10 single points on the same structures for 1099 steps of smaller fragments without spin. Its barriers differed from our DFT code's by a mean 0.004 eV (0.6% of their mean size), and by at most 0.03."], "outcome": "The top is a saddle that was converged on DFT's forces, with a negative curvature along its mode. DFT relaxations from its two sides gave the structures before and after it. Those could stop at 0.05 eV/Å, so either may be a shelf and no true minimum.", "top_above_the_reactants_eV": {"rev-vdW-DF2": 2.03, "r²SCAN+rVV10": 2.03, "optB88-vdW": 2.14, "RPBE": 2.31, "range": "0.28 eV, 13% of their mean size (0.11 eV without RPBE)"}, "reaction_energy_eV": {"rev-vdW-DF2": 0.73, "r²SCAN+rVV10": 0.68, "optB88-vdW": 0.74, "RPBE": 0.86, "range": "0.18 eV, 24% of their mean size (0.06 eV without RPBE)", "signs": "agree"}, "rates": {"about": "By transition-state theory, at kT/h over the highest in free energy of the top and the two sides, with no tunnelling, diffusion or count of equivalent paths. Where two fragments meet, a constant is per site, and is to be multiplied by both coverages. The adsorbate's atoms vibrate harmonically on a rigid slab, with imaginary modes and those under 50 cm⁻¹ raised to that, which understates the entropy of what is loosely bound.", "°C": [200, 300, 400], "forward": {"rev-vdW-DF2_zero_point_change_to_the_top_eV": -0.19, "rev-vdW-DF2_prefactor_over_the_top_at_300_°C_per_s": "3.8e+12", "log10_rate_constant_per_s": {"rev-vdW-DF2": [-7.1, -3.6, -1.1], "r²SCAN+rVV10": [-7.1, -3.6, -1.1], "optB88-vdW": [-8.3, -4.6, -2.0], "RPBE": [-10.0, -6.0, -3.2], "range": [2.9, 2.4, 2.1], "range_without_RPBE": [1.2, 1.0, 0.9]}}, "backward": {"rev-vdW-DF2_zero_point_change_to_the_top_eV": -0.03, "rev-vdW-DF2_prefactor_over_the_top_at_300_°C_per_s": "2.3e+12", "log10_rate_constant_per_s": {"rev-vdW-DF2": [-1.2, 1.2, 2.9], "r²SCAN+rVV10": [-1.6, 0.8, 2.6], "optB88-vdW": [-2.2, 0.4, 2.2], "RPBE": [-2.7, -0.1, 1.8], "range": [1.5, 1.3, 1.1], "range_without_RPBE": [1.0, 0.8, 0.7]}}}, "in_rev-vdW-DF2": {"apart": {"CCHCHCHC*": "C to 1 Al and 2 Ni; C to 2 Al and 2 Ni", "CCHCHCC*": "C to 1 Al and 2 Ni; C to 1 Al; C to 2 Al and 2 Ni", "H*": "H to 1 Al and 2 Ni"}, "along_the_path": {"before": {"eV_against_the_top_on_the_structures_mesh": -0.69, "parting_C6–H7_Å": 1.1, "bonded": "C to 2 Al and 2 Ni (×2); C to 1 Ni; C to 1 Al and 1 Ni (×2)"}, "top": {"eV_against_the_top_on_the_structures_mesh": 0.0, "parting_C6–H7_Å": 1.57, "bonded": "C to 1 Al and 2 Ni; C to 1 Ni; C to 1 Al; C to 1 Al and 1 Ni; H to 1 Ni; C to 2 Al and 2 Ni"}, "after": {"eV_against_the_top_on_the_structures_mesh": -0.65, "parting_C6–H7_Å": 2.58, "bonded": "C to 1 Al and 2 Ni; C to 1 Ni; C to 1 Al; C to 1 Al and 1 Ni; H to 2 Ni; C to 2 Al and 2 Ni"}}, "at_the_top": {"bonds_to_the_slab_Å": {"C1–Ni(s)": [1.94, 2.0], "C1–Al(s)": [1.99], "C2–Ni(s)": [2.15], "C4–Al(s)": [2.37], "C6–Ni(s)": [2.0], "C6–Al(s)": [2.18], "H7–Ni(s)": [1.55], "C8–Ni(s)": [1.94, 2.05], "C8–Al(s)": [2.1, 2.29]}, "own_bonds_Å": {"C1–C2": 1.42, "C2–H3": 1.1, "C2–C4": 1.48, "C4–H5": 1.1, "C4–C6": 1.42, "C6–C8": 1.39}, "bader_charge_e": -2.69, "bader_charges_e": {"C1": -1.07, "C2": -0.06, "H3": 0.04, "C4": -0.16, "H5": 0.07, "C6": -0.43, "H7": -0.11, "C8": -0.95}, "work_function_eV": {"clean": 4.89, "with_it": 4.48}, "d_band_centre_of_the_bonded_atoms_when_clean_eV": -1.53, "largest_move_of_a_slab_atom_Å": 0.39, "wavenumbers_cm-1": "901i 198 223 298 309 357 397 433 449 475 510 605 709 754 839 886 1078 1216 1270 1337 1407 1686 2977 3022", "structure_Å": "C1 0.00 0.00 1.01; C2 0.76 0.79 1.91; H3 0.25 1.39 2.67; C4 2.23 0.88 2.02; H5 2.57 1.66 2.72; C6 3.28 0.09 1.48; H7 2.66 -1.34 1.27; C8 4.56 0.25 0.96; Al(s) 1.13 -1.11 -0.20; Ni(s) -1.43 -1.00 0.16; Ni(s) 0.57 1.58 -0.08; Al(s) 3.02 1.56 -0.10; Ni(s) 3.52 -1.21 -0.02; Al(s) 6.12 -0.90 0.16; Ni(s) 5.53 1.62 -0.01"}}, "run_times": ["a search for a fragment's poses with the learned potential PET-MAD (72 atoms): 406 s on 16 vCPUs (AMD EPYC).", "a search for a step's saddles with the learned potential PET-MAD (72 atoms): 805 s on 16 vCPUs (AMD EPYC).", "rev-vdW-DF2 search for a saddle and its ends in our DFT code, with the learned potential PET-MAD choosing the steps, 2 runs (72 atoms): 288 to 313 s each on 16 vCPUs (AMD EPYC).", "rev-vdW-DF2 relaxation of a slab in our DFT code (64 atoms): 23 s on 16 vCPUs (AMD EPYC).", "rev-vdW-DF2 single point on a slab in our DFT code, with a search for lower electronic states, 3 runs (64 to 72 atoms): 11 to 184 s each on 16 vCPUs (AMD EPYC).", "r²SCAN+rVV10 single point on a slab in our DFT code, with a search for lower electronic states, 2 runs (64 to 72 atoms): 71 to 74 s each on 16 vCPUs (AMD EPYC).", "optB88-vdW single point on a slab in our DFT code, with a search for lower electronic states, 2 runs (64 to 72 atoms): 18 to 28 s each on 16 vCPUs (AMD EPYC).", "RPBE single point on a slab in our DFT code, with a search for lower electronic states, 2 runs (64 to 72 atoms): 17 to 22 s each on 16 vCPUs (AMD EPYC).", "searches for saddles and their ends with a learned potential, and not DFT (72 atoms): 24 s on one shared H100.", "rev-vdW-DF2 force constants of an adsorbate by finite differences in our DFT code, 2 runs (72 atoms): 189 to 228 s each on 16 vCPUs (AMD EPYC)."]}